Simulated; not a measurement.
{"formula": "BaSi(PO4)2", "space_group": "C2/m", "property": "Seebeck coefficient against doping and temperature", "of": {"carriers": "electrons"}, "method": {"name": "Boltzmann equation at a constant relaxation time, on r²SCAN's bands with spin–orbit coupling", "program": "The DFT code and BoltzTraP2 26.3.1"}, "notes": ["BoltzTraP2 interpolated the bands from 254 k-points that symmetry leaves distinct, and misses further points near the edges by about 1 meV.", "Each mass is that of one parabolic band with as many electrons and the same conductivity or Seebeck coefficient.", "The values without an axis are for grains of all orientations side by side. In so low a symmetry the axes are the conductivity's principal ones, which are found anew at each doping and temperature.", "While one sign of carrier conducts, the coefficient depends on how the relaxation time changes with energy, and not on its length. The second set of values has scattering in proportion to the density of states, which in doped crystals missed measurements by more, nearly always falling short, and sometimes had the wrong sign.", "The highest power factor is sought among the dopings of 10¹⁷ to 10²¹ per cm³ that give the coefficient the carriers' own sign, and leave the Fermi level within 0.5 eV of the gap.", "Doping only moves the Fermi level in the static crystal's bands, which is crude at 10²¹ per cm³. Phonon drag and polarons are left out, and whether the crystal can be so doped or so heated isn't calculated.", "The remaining notes are on the crystal's structure and ground state.", "The gap in r²SCAN is typically 20 to 30% too narrow, by our tests."], "caution": "Some of these results are doubtful; see the notes after them.", "structure": {"cell": {"a": 7.902, "b": 4.974, "c": 7.658, "beta": 94.73}, "sites": [["Ba", "2a", 0, 0, 0], ["Si", "2c", 0, 0, 0.5], ["P", "4i", 0.3658, 0, 0.6909], ["O", "4i", 0.2171, 0, 0.5524], ["O", "4i", 0.3203, 0, 0.8793], ["O", "8j", 0.0233, 0.2478, 0.3348]], "relaxed_in": "r²SCAN", "starting_structure": "a calculated one from the Open Quantum Materials Database"}, "values": {"net_doping_per_cm3": [1e+18, 1e+19, 1e+20, 1e+21], "seebeck_coefficient_microvolt_per_K": {"300 K": [-412, -221, -73, null], "600 K": [-502, -306, -131, -39], "900 K": [-558, -361, -176, -61]}, "seebeck_coefficient_with_scattering_by_density_of_states_microvolt_per_K": {"300 K": [-362, -176, -45, null], "600 K": [-452, -257, -89, 41], "900 K": [-503, -306, -124, 22]}, "seebeck_coefficient_by_axis_microvolt_per_K": {"best conducting": {"300 K": [-412, -221, -73, null], "600 K": [-503, -307, -132, -49], "900 K": [-559, -362, -181, -71]}, "second": {"300 K": [-412, -221, -73, null], "600 K": [-504, -308, -132, -40], "900 K": [-561, -364, -178, -62]}, "third": {"300 K": [-411, -220, -71, null], "600 K": [-500, -304, -127, -22], "900 K": [-552, -355, -169, -44]}}, "conductivity_over_relaxation_time_1e18_per_ohm_m_s": {"300 K": [0.052, 0.52, 4.9, null], "600 K": [0.05, 0.5, 4.7, 27], "900 K": [0.046, 0.46, 4.3, 23]}, "conductivity_over_relaxation_time_by_axis_1e18_per_ohm_m_s": {"best conducting": {"300 K": [0.055, 0.54, 5.2, null], "600 K": [0.052, 0.52, 5.0, 31], "900 K": [0.049, 0.49, 4.6, 27]}, "second": {"300 K": [0.054, 0.54, 5.1, null], "600 K": [0.052, 0.52, 5.0, 30], "900 K": [0.049, 0.48, 4.6, 25]}, "third": {"300 K": [0.047, 0.47, 4.4, null], "600 K": [0.045, 0.44, 4.2, 20], "900 K": [0.041, 0.4, 3.7, 17]}}, "fermi_level_above_the_conduction_band_bottom_eV": {"300 K": [-0.06, 0.01, 0.14, null], "600 K": [-0.17, -0.05, 0.12, 0.47], "900 K": [-0.31, -0.13, 0.09, 0.42]}, "conductivity_mass_in_electron_masses": {"300 K": [0.54, 0.55, 0.58, null], "600 K": [0.57, 0.57, 0.6, 1.1], "900 K": [0.61, 0.62, 0.65, 1.2]}, "seebeck_mass_in_electron_masses": {"300 K": [0.53, 0.53, 0.54, null], "600 K": [0.54, 0.54, 0.54, 0.65], "900 K": [0.55, 0.55, 0.56, 0.69]}, "highest_power_factor_over_relaxation_time_1e10_W_per_m_K2_s": {"300 K": 3.0, "600 K": 8.1, "900 K": 14}, "doping_at_that_power_factor_per_cm3": {"300 K": 3e+19, "600 K": 9e+19, "900 K": 2e+20}, "seebeck_coefficient_at_that_power_factor_microvolt_per_K": {"300 K": -131, "600 K": -141, "900 K": -147}, "gap_of_these_bands_eV": 6.22}, "ground_state": {"method": "r²SCAN", "program": "dft", "energy_above_hull_meV_per_atom": 0, "magnetic_order": "none"}, "notes_on_the_results": {"notes": ["The bands have a gap of 6.22 eV, against a gap of 6.22 eV without spin–orbit coupling.", "Within 0.3 eV of their bottom, the conduction bands have minima at Γ (one valley).", "A null Seebeck coefficient at one doping is where the Fermi level would lie over 0.5 eV beyond the gap, which wasn't calculated."], "on_the_method": {"known_error": "In our only tests with gaps over 1 eV in r²SCAN, on three oxides and TiCoSb, whose gaps reach 2.2 eV, it fell short of all 14 measured coefficients, typically by a third."}}, "run_times": {"this_property": ["r²SCAN+SOC single point with band energies, 3 runs (12 atoms, 64 k-points): from 15 s (bands at 42 k-points) to 33 s (bands at 170 k-points) on 16 vCPUs (AMD EPYC), summing to 67 s.", "BoltzTraP2, band interpolation and Boltzmann transport (12 atoms, 8 bands, 254 irreducible k-points): 6 s on 4 vCPUs (Intel Xeon).", "BoltzTraP2, band interpolation and search for valleys (12 atoms, 8 bands, 254 irreducible k-points): 2 s on 4 vCPUs (Intel Xeon).", "Together these used 18 vCPU-minutes."]}}